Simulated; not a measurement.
{"formula": "Ca2PdP2", "space_group": "C2/m", "property": "Bader charges", "method": {"name": "r²SCAN, with Bader's analysis of the density", "program": "our DFT code", "known_error": "In our tests on over 100 crystals, our DFT code's and VASP's mean charges of an element differed by 0.01 e in the median, and by about 0.3 e at most, in perchlorates, where our DFT code's match a calculation with all the electrons."}, "notes": ["Sites are numbered by element in the order of the structure's list, and are given only where an element's atoms differ by 0.05 e or more.", "A Bader charge is not an oxidation state: in a salt it's usually smaller, and in an alloy it also counts how the atoms share the space.", "Our own script averages the atoms' charges, and gives any maximum of the density on a bond between two like atoms of a non-metal or metalloid to those atoms.", "Electrons between the atoms, as in an electride, count as an atom's unless the density has a maximum there."], "structure": {"cell": {"a": 10.312, "b": 4.259, "c": 10.379, "beta": 116.26}, "sites": [["Ca", "4i", 0.097, 0, 0.4007], ["Ca", "4i", 0.2924, 0, 0.8578], ["Pd", "4i", 0.4394, 0, 0.186], ["P", "4i", 0.0301, 0, 0.9077], ["P", "4i", 0.3875, 0, 0.3964]], "relaxed_in": "r²SCAN", "starting_structure": "a calculated one from the Alexandria database"}, "values": {"mean_charges_e": {"Ca": 1.41, "Pd": -0.68, "P": -1.07}, "charges_of_unlike_sites_e": {"Ca1": 1.38, "Ca2": 1.43, "P1": -0.9, "P2": -1.24}, "mean_basin_volumes_Å3": {"Ca": 13.7, "Pd": 23.2, "P": 25.9}}, "ground_state": {"method": "r²SCAN", "program": "our DFT code", "energy_above_hull_meV_per_atom": 62, "magnetic_order": "none"}, "run_times": {"this_property": ["Our DFT code, r²SCAN single point with Bader charges (10 atoms, 480 k-points): 11 s on 16 vCPUs (AMD EPYC)."]}}